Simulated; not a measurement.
{"formula": "LiAcO(TeO3)", "space_group": "P2_1/m", "property": "Bader charges", "method": {"name": "r²SCAN, with Bader's analysis of the density", "program": "our DFT code", "known_error": "In our tests on over 100 crystals, our DFT code's and VASP's mean charges of an element differed by 0.01 e in the median, and by about 0.3 e at most, in perchlorates, where our DFT code's match a calculation with all the electrons."}, "notes": ["Sites are numbered by element in the order of the structure's list, and are given only where an element's atoms differ by 0.05 e or more.", "A Bader charge is not an oxidation state: in a salt it's usually smaller, and in an alloy it also counts how the atoms share the space.", "Our own script averages the atoms' charges, and gives any maximum of the density on a bond between two like atoms of a non-metal or metalloid to those atoms.", "The values leave out spin–orbit coupling.", "The remaining notes are on the crystal's structure and ground state.", "The gap in r²SCAN is typically 20 to 30% too narrow, by our tests."], "values": {"mean_charges_e": {"Li": 0.9, "Ac": 2.3, "Te": 2.29, "O": -1.37}, "charges_of_unlike_sites_e": {"O1": -1.43, "O2": -1.36, "O3": -1.35}, "mean_basin_volumes_Å3": {"Li": 3.2, "Ac": 21.8, "Te": 18.2, "O": 16.2}}, "structure": {"cell": {"a": 5.731, "b": 5.69, "c": 7.195, "beta": 112.52}, "sites": [["Li", "2e", 0.1287, 0.25, 0.221], ["Ac", "2e", 0.7402, 0.25, 0.4717], ["Te", "2e", 0.5046, 0.25, 0.862], ["O", "2e", 0.1896, 0.25, 0.5353], ["O", "2e", 0.7738, 0.25, 0.1262], ["O", "4f", 0.3557, 0.5102, 0.2463]], "relaxed_in": "r²SCAN", "starting_structure": "a calculated one from the Alexandria database"}, "ground_state": {"method": "r²SCAN", "program": "our DFT code", "energy_above_hull_meV_per_atom": 64, "magnetic_order": "none"}, "run_times": {"this_property": ["Our DFT code, r²SCAN single point with Bader charges (14 atoms, 200 k-points): 17 s on 16 vCPUs (Intel Xeon)."]}}